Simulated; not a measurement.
{"material": "amorphous SiO₂/largely crystalline HfO₂ with an oxide layer of 75% Ca and 25% Zr", "family": "dipole layers between amorphous silica and largely crystalline hafnia", "design": {"dopant": "Ca", "codopant": "Zr", "share": 25}, "added_cations_1e14_per_cm2": {"Ca": 5.44, "Zr": 1.81}, "method": "Learned potentials made this structure. NEP89 quenched the two films, and PET-MAD relaxed them, and then, with every mass set to 25 u, melted the middle of the stack at 5000 K, held it at 3200 K for 4.5 ps, cooled it to 1400 K in 9 ps and then to 100 K, and relaxed it. r²SCAN at 500 eV (PAW, Γ point, dipole correction) then relaxed it for up to 12 steps, towards 0.12 eV/Å. Atoms tagged 0 stayed where the potentials put them, and those tagged 2 moved as one body. The undoped stacks' and crystalline oxides' values were calculated beforehand in the DFT code, with the same PAW files. A threshold shift is the vacuum step of a blank, which is the same stack with a layer of HfO₂, less this stack's.", "check_against_measurements": "This method missed its check: for six elements, differences between mean shifts were 0.32 V off, where 0.25 was allowed and predicting no change gives 0.44. That supports a large change's direction, and not its size. The other quantities are unchecked. No measured shift was compared for Ca. No measured shift was compared for Zr.", "limits": "There is no silicon channel, gate metal or fixed charge, and the layer was put at the interface by hand. The potentials have no explicit long-range electrostatics. PET-MAD's energies favour large dipoles more than r²SCAN's do, so it probably exaggerates differences between layers. The slab's free faces can set its gap. The melt's height is fixed by an assumed volume for each oxide, which the added thickness mostly repeats.", "note": "This is one small glass. Its step scatters from glass to glass by 0.6 to 1.2 V, depending on the layer, so only the mean of many is a prediction. A state's shares are as the DFT code divides it among the atoms, and another division would give other shares.", "zero_of_the_shifts": "The blank only adds HfO₂ to HfO₂, which should shift nothing, yet its vacuum step lies 0.26 ± 0.05 V from that of the stack with no layer, for an unknown cause. So the zero of these shifts is unsure by about that much, and those from the blank were mostly more negative than the measured ones.", "threshold_shift_of_all_cells_V": {"mean": -0.646, "standard_error": 0.07, "cells": 127, "mean_from_the_stack_with_no_layer": -0.382}, "r2SCAN": {"vacuum_step_hafnia_less_silica_eV": -1.384, "slab_gap_eV": 4.369, "highest_filled_state_shares": {"O": 0.94, "Si": 0.0, "Hf": 0.04, "Ca": 0.02, "Zr": 0.01}, "lowest_empty_state_shares": {"O": 0.41, "Si": 0.0, "Hf": 0.59, "Ca": 0.0, "Zr": 0.01}, "threshold_shift_V": -0.511, "largest_force_left_eV_per_angstrom": 0.064, "dopants": {"Ca": {"effective_coordination_number": 4.76, "oxygen_bond_angstrom": 2.329, "share_of_its_oxygens_on_Si": 0.47, "share_of_its_oxygens_on_Hf": 0.42}, "Zr": {"effective_coordination_number": 4.21, "oxygen_bond_angstrom": 2.037, "share_of_its_oxygens_on_Si": 0.22, "share_of_its_oxygens_on_Hf": 0.56}}, "Si_O_Si_bridges": 44, "oxygens_on_one_Si": 8, "O_O_bonds": 0}, "structure_from_the_learned_potentials": {"cell_angstrom": [10.5, 10.5, 29.0], "elements": "O O O O Si Si O Si Si Si Si O O Si O O O O Si O O O Si O O O Si Si O Si Si Si Si O O O O Si O O O Si O Si O O O O Si O O O O O O Si Si O Si O O O O O Si O O O O Si O O Hf O O O O O O O O O O O O O O Hf O Hf O Hf O O Hf O O O O O Hf Hf O Hf O O O O O Hf O Hf Hf Hf O Hf O Hf O Hf O O O O O O Hf Hf Hf O Hf O O O Hf Hf Hf O O O O Hf Hf O O Ca Zr Ca O Ca Zr Ca O O O Ca O O O Ca O O", "tags": "111001101011111101001001001001000101011101111011100000110100111010100101112111121122211222112212121121212222222112221212121211122212112121121112111111111111111111", "positions_angstrom": [[1.689, 4.565, 11.279], [0.72, 10.398, 12.598], [0.714, 4.058, 13.652], [1.158, 9.436, 7.395], [10.282, 9.322, 8.202], [6.356, 7.692, 12.199], [0.106, 9.276, 9.781], [3.871, 9.848, 6.71], [1.907, 3.742, 12.643], [7.702, 5.45, 6.661], [3.818, 0.225, 9.592], [3.779, 6.61, 10.781], [0.69, 6.712, 10.105], [9.961, 9.385, 13.106], [3.244, 0.078, 13.062], [7.979, 2.76, 12.937], [6.388, 6.367, 6.462], [7.034, 8.93, 11.377], [8.786, 3.986, 9.054], [4.925, 8.612, 6.54], [10.276, 4.381, 9.476], [4.45, 1.598, 9.031], [5.206, 7.167, 7.223], [4.957, 10.101, 10.528], [5.641, 7.363, 8.788], [8.546, 9.056, 5.622], [3.324, 7.527, 12.068], [4.771, 2.083, 7.518], [7.656, 3.997, 5.927], [1.112, 5.173, 9.922], [1.164, 9.407, 5.784], [3.706, 4.853, 8.118], [9.131, 0.048, 6.025], [4.897, 4.912, 9.249], [3.899, 6.18, 7.182], [7.942, 3.572, 10.387], [9.299, 10.493, 7.654], [7.172, 2.694, 11.533], [4.795, 8.099, 12.561], [9.916, 1.285, 15.163], [9.624, 7.906, 7.741], [2.098, 0.565, 12.055], [2.213, 8.503, 11.299], [6.307, 10.372, 11.39], [1.742, 2.143, 12.278], [0.422, 7.996, 5.376], [3.414, 3.988, 13.16], [6.322, 6.413, 11.171], [5.193, 6.328, 10.004], [3.931, 3.467, 7.286], [6.352, 2.299, 7.386], [4.395, 0.877, 6.475], [0.125, 0.099, 5.318], [2.744, 9.601, 5.525], [8.739, 10.387, 13.048], [4.924, 3.408, 13.366], [9.46, 7.758, 6.106], [7.163, 7.417, 13.558], [7.792, 2.586, 6.732], [8.871, 6.288, 5.885], [10.177, 8.11, 12.09], [7.112, 1.178, 10.884], [2.606, 7.055, 13.415], [8.246, 1.367, 5.742], [4.589, 0.388, 13.91], [8.867, 2.793, 7.943], [5.709, 4.418, 14.316], [2.251, 5.004, 8.817], [7.91, 5.144, 8.267], [0.689, 8.152, 10.811], [3.472, 9.816, 8.298], [4.781, 9.961, 15.165], [2.014, 2.51, 18.448], [8.406, 7.707, 18.071], [1.51, 9.5, 23.679], [6.021, 4.242, 17.889], [6.545, 6.609, 16.467], [0.857, 4.189, 17.997], [8.457, 5.987, 20.027], [6.752, 6.002, 23.682], [3.266, 9.499, 20.038], [3.384, 4.103, 17.955], [1.824, 7.75, 21.862], [9.567, 9.505, 23.629], [9.564, 6.009, 23.637], [6.199, 0.739, 18.006], [3.238, 2.564, 20.044], [5.604, 0.752, 23.25], [4.354, 4.26, 21.669], [8.196, 6.006, 22.16], [5.725, 6.149, 19.48], [4.451, 7.75, 19.593], [4.354, 0.753, 21.664], [7.08, 4.254, 21.866], [7.318, 5.881, 18.251], [7.079, 0.754, 21.866], [3.187, 5.991, 19.888], [4.31, 6.012, 23.627], [0.78, 0.864, 17.94], [8.573, 4.299, 18.022], [5.608, 4.254, 23.254], [4.736, 0.699, 19.491], [7.078, 7.754, 21.868], [4.657, 4.219, 19.518], [1.827, 0.752, 21.862], [9.606, 0.754, 21.676], [9.566, 2.504, 23.631], [6.753, 9.504, 23.682], [1.825, 4.256, 21.856], [2.942, 9.502, 22.146], [4.311, 9.505, 23.619], [9.932, 0.802, 19.613], [2.005, 9.528, 18.263], [0.362, 0.752, 23.257], [9.606, 4.256, 21.677], [5.604, 7.753, 23.254], [8.054, 9.501, 16.176], [0.362, 4.253, 23.258], [2.476, 6.104, 16.199], [0.36, 7.751, 23.26], [0.498, 9.517, 19.706], [1.508, 5.999, 23.68], [8.47, 9.569, 19.985], [1.509, 2.506, 23.673], [2.498, 0.508, 10.491], [5.732, 2.503, 19.685], [7.255, 2.543, 18.074], [2.945, 6.004, 22.149], [8.194, 9.504, 22.158], [4.312, 2.505, 23.618], [9.906, 4.24, 19.556], [6.753, 2.504, 23.678], [5.779, 9.235, 19.359], [3.299, 0.8, 18.128], [8.196, 2.504, 22.156], [9.898, 7.699, 19.55], [2.943, 2.505, 22.144], [8.507, 2.458, 19.927], [0.575, 2.507, 19.889], [9.607, 7.751, 21.676], [7.392, 2.5, 16.14], [1.936, 5.968, 18.13], [7.447, 9.64, 18.205], [4.354, 7.752, 21.666], [5.639, 3.153, 11.912], [7.912, 4.161, 14.809], [7.999, 7.55, 15.353], [7.402, 0.78, 14.711], [8.798, 0.672, 17.933], [3.254, 8.297, 15.408], [10.172, 10.329, 16.249], [4.606, 5.038, 16.145], [0.463, 5.971, 19.761], [4.719, 1.996, 14.204], [0.8, 7.707, 18.025], [0.822, 6.159, 14.566], [3.424, 7.962, 17.902], [1.602, 9.599, 16.276], [10.067, 8.741, 14.615], [10.035, 1.931, 13.077], [9.164, 6.039, 15.317], [5.897, 0.2, 12.931]]}, "structure_after_r2SCAN": {"cell_angstrom": [10.5, 10.5, 29.0], "elements": "O O O O Si Si O Si Si Si Si O O Si O O O O Si O O O Si O O O Si Si O Si Si Si Si O O O O Si O O O Si O Si O O O O Si O O O O O O Si Si O Si O O O O O Si O O O O Si O O Hf O O O O O O O O O O O O O O Hf O Hf O Hf O O Hf O O O O O Hf Hf O Hf O O O O O Hf O Hf Hf Hf O Hf O Hf O Hf O O O O O O Hf Hf Hf O Hf O O O Hf Hf Hf O O O O Hf Hf O O Ca Zr Ca O Ca Zr Ca O O O Ca O O O Ca O O", "tags": "111001101011111101001001001001000101011101111011100000110100111010100101112111121122211222112212121121212222222112221212121211122212112121121112111111111111111111", "positions_angstrom": [[1.663, 4.546, 11.265], [0.822, 10.453, 12.566], [0.828, 4.101, 13.68], [1.158, 9.436, 7.395], [10.282, 9.322, 8.202], [6.436, 7.711, 12.16], [0.137, 9.291, 9.773], [3.871, 9.848, 6.71], [2.002, 3.801, 12.646], [7.702, 5.45, 6.661], [3.851, 0.216, 9.586], [3.832, 6.6, 10.781], [0.715, 6.725, 10.103], [10.084, 9.442, 13.083], [3.343, 0.062, 13.096], [8.044, 2.744, 12.898], [6.388, 6.367, 6.462], [7.101, 8.959, 11.346], [8.786, 3.986, 9.054], [4.925, 8.612, 6.54], [10.279, 4.394, 9.451], [4.45, 1.598, 9.031], [5.206, 7.167, 7.223], [5.014, 10.096, 10.498], [5.641, 7.363, 8.788], [8.546, 9.056, 5.622], [3.394, 7.562, 12.028], [4.771, 2.083, 7.518], [7.656, 3.997, 5.927], [1.109, 5.181, 9.912], [1.164, 9.407, 5.784], [3.706, 4.853, 8.118], [9.131, 0.048, 6.025], [4.911, 4.906, 9.24], [3.899, 6.18, 7.182], [7.972, 3.602, 10.393], [9.299, 10.493, 7.654], [7.218, 2.686, 11.505], [4.875, 8.118, 12.537], [10.129, 1.365, 15.046], [9.624, 7.906, 7.741], [2.219, 0.608, 12.088], [2.293, 8.524, 11.23], [6.367, 10.395, 11.342], [1.911, 2.184, 12.344], [0.422, 7.996, 5.376], [3.518, 4.141, 13.079], [6.383, 6.422, 11.144], [5.233, 6.316, 9.995], [3.931, 3.467, 7.286], [6.352, 2.299, 7.386], [4.395, 0.877, 6.475], [0.125, 0.099, 5.318], [2.744, 9.601, 5.525], [8.84, 10.417, 13.017], [4.999, 3.501, 13.309], [9.46, 7.758, 6.106], [7.271, 7.445, 13.505], [7.792, 2.586, 6.732], [8.871, 6.288, 5.885], [10.272, 8.157, 12.086], [7.174, 1.193, 10.81], [2.666, 7.126, 13.373], [8.246, 1.367, 5.742], [4.702, 0.485, 13.885], [8.867, 2.793, 7.943], [5.846, 4.488, 14.229], [2.251, 5.004, 8.817], [7.91, 5.144, 8.267], [0.755, 8.174, 10.788], [3.472, 9.816, 8.298], [4.992, 10.09, 15.143], [2.322, 2.669, 18.335], [8.71, 7.855, 17.954], [1.853, 9.653, 23.563], [6.328, 4.401, 17.78], [6.765, 6.793, 16.408], [1.154, 4.346, 17.885], [8.778, 6.137, 19.908], [7.095, 6.155, 23.566], [3.58, 9.656, 19.916], [3.686, 4.275, 17.864], [2.167, 7.903, 21.746], [9.91, 9.658, 23.513], [9.907, 6.162, 23.52], [6.503, 0.893, 17.914], [3.568, 2.709, 19.922], [5.948, 0.905, 23.134], [4.698, 4.412, 21.553], [8.54, 6.158, 22.044], [6.039, 6.31, 19.37], [4.758, 7.904, 19.479], [4.697, 0.905, 21.548], [7.423, 4.407, 21.75], [7.626, 6.035, 18.144], [7.422, 0.906, 21.75], [3.509, 6.149, 19.796], [4.653, 6.165, 23.511], [1.082, 1.031, 17.818], [8.875, 4.448, 17.913], [5.952, 4.407, 23.138], [5.036, 0.861, 19.374], [7.422, 7.907, 21.752], [4.978, 4.377, 19.412], [2.171, 0.905, 21.746], [9.95, 0.907, 21.56], [9.909, 2.656, 23.515], [7.096, 9.657, 23.566], [2.168, 4.409, 21.74], [3.285, 9.654, 22.03], [4.654, 9.658, 23.503], [10.25, 0.959, 19.493], [2.311, 9.688, 18.139], [0.705, 0.905, 23.141], [9.949, 4.409, 21.561], [5.947, 7.906, 23.138], [8.247, 9.639, 16.09], [0.706, 4.406, 23.142], [2.74, 6.232, 16.119], [0.703, 7.904, 23.144], [0.822, 9.679, 19.58], [1.852, 6.152, 23.564], [8.796, 9.715, 19.875], [1.852, 2.659, 23.557], [2.569, 0.537, 10.52], [6.054, 2.663, 19.573], [7.554, 2.701, 17.969], [3.288, 6.157, 22.033], [8.538, 9.657, 22.042], [4.655, 2.658, 23.502], [10.22, 4.392, 19.435], [7.096, 2.656, 23.562], [6.082, 9.381, 19.255], [3.604, 0.956, 18.008], [8.54, 2.656, 22.04], [10.204, 7.856, 19.432], [3.287, 2.658, 22.028], [8.835, 2.605, 19.805], [0.904, 2.663, 19.78], [9.95, 7.904, 21.56], [7.644, 2.641, 16.035], [2.242, 6.128, 18.059], [7.734, 9.782, 18.115], [4.697, 7.905, 21.55], [5.696, 3.177, 11.861], [8.083, 4.284, 14.665], [8.2, 7.69, 15.257], [7.528, 0.873, 14.677], [9.101, 0.796, 17.816], [3.447, 8.405, 15.274], [10.411, 10.451, 16.167], [4.88, 5.238, 16.078], [0.78, 6.123, 19.659], [4.737, 2.099, 14.139], [1.089, 7.856, 17.917], [1.0, 6.182, 14.607], [3.706, 8.093, 17.795], [1.853, 9.737, 16.164], [10.237, 8.822, 14.592], [10.132, 1.979, 12.968], [9.318, 6.142, 15.252], [5.977, 0.306, 12.869]]}, "run_times": ["melt and quench of 2 cells with the learned potential PET-MAD, 64 runs (162 atoms): 1,955 to 5,903 s each on 4 vCPUs (AMD EPYC, Intel Xeon).", "r²SCAN relaxation, 127 runs (162 atoms): 81 to 926 s each on 16 vCPUs (AMD EPYC, Intel Xeon).", "HSE06 single point, 4 runs (162 atoms): 489 to 983 s each on 16 vCPUs (AMD EPYC, Intel Xeon)."]}